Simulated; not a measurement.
{"property": "how strain changes a point defect's energies", "host": "fluorite-type NiSi2", "formula": "NiSi2", "defect": "W on a site of Ni", "symbol": "W_Ni", "method": "Plane-wave PAW DFT, in a supercell of 96 sites with 6×6×6 k-points, Methfessel–Paxton smearing of 0.2 eV and the defect's own symmetry, at 0 K and without vibrations, dispersion or spin–orbit coupling. It started on that site and was rattled and relaxed, and no other site was searched. PBEsol relaxed the atoms to 0.005 eV/Å without strain, and to 0.01 at each strain of the series. r²SCAN and RPBE each moved the atoms again, without strain. Each method has its own lattice and elastic constants, and its cutoff's middle is 390 eV in PBEsol, 570 eV in r²SCAN and 390 eV in RPBE. Each relaxed cell was searched for lower electronic states of that symmetry. A strained one starts from the unstrained structure and magnetic order, so another form may come lower under strain. Dipoles come from the stress less the perfect supercell's, averaged over the defect's own symmetry.", "known_error": "On about 4×4×4 k-points the main method (PBEsol, or RPBE in Fe, Co and Ni) missed 63 measured volumes of solutes and vacancies in elemental metals by just over 25% of their mean size on average, with every clear sign right, which narrowly fails a mark that was set beforehand. It was worst in iron and for both vacancies that were checked, whose contractions came out about twice the measured ones. No compound was checked. The series' departures from straight lines depend on the k-mesh, and are unsure.", "definitions": "Strain and stress are positive in tension. The conventional cell's a lies along x and its b in the plane of x and y, and tensors are listed as xx, yy, zz, yz, xz and xy. The elastic dipole is minus the formation energy's slope in the strain, with the atoms' chemical potentials fixed. The relaxation volume is that energy's slope in the pressure, where 1 Å³ is 6.24 meV/GPa. It's the crystal's change of volume at a fixed number of sites. An atom's listed neighbours are only its nearest, and may leave out bonds that are over about a tenth longer. Under biaxial strain the crystal is a film on the named plane with a free face, and under uniaxial stress a bar along the named direction with free sides, both by linear elasticity.", "notes": [], "host_crystal": {"space_group": "Fm-3m", "a_b_c_Å": {"PBEsol": [5.39, 5.39, 5.39], "r²SCAN": [5.386, 5.386, 5.386], "RPBE": [5.479, 5.479, 5.479]}, "volume_per_atom_Å3": {"PBEsol": 13.05, "r²SCAN": 13.02, "RPBE": 13.7}, "bulk_modulus_GPa": {"PBEsol": 160, "r²SCAN": 162, "RPBE": 138}, "elastic_constants_in_PBEsol_GPa": {"C11": 198, "C12": 141, "C44": 81}}, "structure_in_PBEsol": {"point_group_within_0.04_Å": "m-3m", "in_words": "One W has 8 Si at 2.44 Å, and lies on a site of Ni, which in the perfect crystal has 8 neighbours at a mean 2.33 Å.", "nearest_atoms_Å": ["W 0.00 0.00 0.00", "Si 1.41 1.41 1.41", "Si -1.41 1.41 -1.41", "Si -1.41 -1.41 1.41", "Si -1.41 -1.41 -1.41", "Si 1.41 1.41 -1.41", "Si 1.41 -1.41 1.41", "Si 1.41 -1.41 -1.41", "Si -1.41 1.41 1.41"]}, "Bader_charges_and_volumes_in_PBEsol": "W -0.41 e and 17.6 Å³; the perfect host's Ni -0.98 e and 13.4 Å³; the perfect host's Si +0.49 e and 12.9 Å³", "elastic_dipole_eV": {"PBEsol": [7.9, 7.9, 7.9, 0.0, 0.0, 0.0], "r²SCAN": [9.0, 9.0, 9.0, 0.0, 0.0, 0.0], "RPBE": [6.8, 6.8, 6.8, 0.0, 0.0, 0.0]}, "relaxation_volume_Å3": {"PBEsol": 7.9, "r²SCAN": 8.9, "RPBE": 8.0}, "slopes_of_the_formation_energy": {"meV_per_%_of_biaxial_strain": {"(0 0 1)": {"PBEsol": -45, "r²SCAN": -55, "RPBE": -40}}, "meV_per_%_of_strain_under_uniaxial_stress": {"[1 0 0]": {"PBEsol": -13, "r²SCAN": -16, "RPBE": -12}}}, "agreement_of_the_methods": "Each of the defect's volumes and slopes has 3 methods. Of the 3 that aren't close to zero, they agree on every sign, and their range is a median 28% of the largest size.", "series_in_PBEsol": {"hydrostatic_pressure": {"volume_change_%": [-1.5, 0.0, 1.5], "pressure_GPa": [2.49, 0.0, -2.32], "defect": {"change_in_formation_energy_meV": [122, 0, -114], "mean_distance_from_W_to_its_8_nearest_Si_Å": [2.428, 2.44, 2.453]}}, "biaxial_strain_on_(0 0 1)": {"strain_%": [-2.0, -1.0, 0.0, 1.0, 2.0], "stress_GPa": [-3.0, -1.44, 0.0, 1.37, 2.76], "volume_change_per_unit_strain": 0.57, "defect": {"change_in_formation_energy_meV": [179, 72, 0, -22, -19], "mean_distance_from_W_to_its_8_nearest_Si_Å": [2.431, 2.436, 2.44, 2.445, 2.45]}}, "uniaxial_stress_along_[1 0 0]": {"strain_%": [-1.0, 0.0, 1.0], "stress_GPa": [-0.8, 0.0, 0.81], "volume_change_per_unit_strain": 0.17, "defect": {"change_in_formation_energy_meV": [22, 0, -4], "mean_distance_from_W_to_its_8_nearest_Si_Å": [2.439, 2.44, 2.442]}}}, "run_times": ["PBEsol relaxation, in the DFT code (96 atoms): 43 s on 16 vCPUs (AMD EPYC).", "PBEsol relaxation and search for lower states of the perfect supercell, in the DFT code (96 atoms): 55 s on 16 vCPUs (AMD EPYC).", "PBEsol relaxation and search for lower states, in the DFT code (96 atoms): 154 s on 16 vCPUs (AMD EPYC).", "PBEsol relaxations and searches for lower states under strain of the perfect supercell, in the DFT code, 3 runs (96 atoms): 97 to 246 s each on 16 vCPUs (AMD EPYC).", "PBEsol relaxations and searches for lower states under strain, in the DFT code, 3 runs (96 atoms): 238 to 1,207 s each on 16 vCPUs (AMD EPYC).", "r²SCAN relaxation and search for lower states of the perfect supercell, in the DFT code (96 atoms): 91 s on 16 vCPUs (AMD EPYC).", "r²SCAN relaxation and search for lower states, in the DFT code (96 atoms): 389 s on 16 vCPUs (AMD EPYC).", "RPBE relaxation and search for lower states of the perfect supercell, in the DFT code (96 atoms): 55 s on 16 vCPUs (AMD EPYC).", "RPBE relaxation and search for lower states, in the DFT code (96 atoms): 132 s on 16 vCPUs (AMD EPYC)."]}